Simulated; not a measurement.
{"formula": "Y2Co4Si3P", "space_group": "P4mm", "property": "magnetic ground state among collinear orders", "method": {"name": "r²SCAN", "program": "dft", "known_error": "On metals of V to Ni other than oxides and halides in our tests, it told rightly whether a magnet has a net moment or is an antiferromagnet in 82 of 96, made strong magnets' net moments 14% too large on average, and gave moments to 13 of 22 that have no magnetic order. Its competing phases and elements may have used any of our builds. Put on one zero, their energies agreed within 0.13 meV per atom in nine of ten, but about one magnetic run in fifty ended in another state."}, "notes": ["The moments are spins alone, and a site's is that within a sphere whose radius is about 0.4 of its atom's shortest bond.", "A label such as Co1 counts that element's sites, in the structure's order.", "The polarisation is averaged over about 0.1 eV.", "Moments that are too large can reverse the polarisation's sign, as they do in iron.", "r²SCAN puts the magnetic metals Cr, Fe and Co too low in energy beside many of their compounds, so one that has been made can seem unstable, most of all where that element is among its competing phases.", "In our tests r²SCAN made most magnetic metals' net moments too large, a few by over half. A weak moment can be several times too large, and even a large one may not be real."], "caution": "Some of these results are doubtful; see the notes after them.", "values": {"magnetic_order": "ferromagnetic", "kind_of_order_is_decided_in_this_method": false, "net_moment_μB_per_formula_unit": 1.34, "magnetisation_T": 0.11, "site_moments_μB": {"Co1": 0.67, "Co2": 0.07}, "spin_polarisation_at_fermi_level_percent": 26, "list_of_orders": [{"order": "parallel spins", "energy_meV_per_magnetic_atom": 0}, {"order": "spins opposed in none of the Co1–Co1 pairs at 2.73 Å, none of the other Co1–Co1 pairs at 3.86 Å and all of the Co1–Co1 pairs at 9.56 Å", "energy_meV_per_magnetic_atom": 0.5}, {"order": "spins opposed in 1/4 of the Co1–Co1 pairs at 2.73 Å, half of the other Co1–Co1 pairs at 3.86 Å and none of the Co1–Co1 pairs at 9.56 Å", "energy_meV_per_magnetic_atom": 26}]}, "structure": {"cell": {"a": 3.864, "c": 9.558}, "sites": [["Y", "1a", 0, 0, 0], ["Y", "1b", 0.5, 0.5, 0.494], ["Co", "2c", 0.5, 0, 0.2405], ["Co", "2c", 0.5, 0, 0.749], ["Si", "1a", 0, 0, 0.3641], ["Si", "1a", 0, 0, 0.6258], ["Si", "1b", 0.5, 0.5, 0.869], ["P", "1b", 0.5, 0.5, 0.1269]], "relaxed_in": "r²SCAN", "starting_structure": "a calculated one, made by putting other elements into a structure from the Materials Project or the Crystallography Open Database and relaxing it with the learned potential PET-OMat"}, "ground_state": {"method": "r²SCAN", "program": "dft", "energy_above_hull_meV_per_atom": 9}, "notes_on_the_results": {"notes": ["By their coarse meshes of k-points, the list's energies can be several meV off.", "The magnetic order is undecided, since the lowest states are too close to rank with confidence. One of them has opposed spins and no net moment, and the values are for another.", "This is the lowest state found from ten collinear starts. The list's distances and energies, per magnetic atom, are from rougher runs with fewer k-points, on the structure relaxed from parallel spins. With the full k-points, and relaxed only where that promised a gain, the best other state lies 0.1 meV per magnetic atom higher. The list leaves out further states, from +28 up. The atoms that count as magnetic here are half of the Co."]}}